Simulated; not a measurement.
{"formula": "YbSe", "space_group": "Fm-3m", "property": "relaxed structure and ground state", "method": {"name": "LAK", "program": "VASP 6.6.1", "in_general": "The crystal is relaxed with density functional theory in VASP, a plane-wave PAW code, using LAK, a meta-GGA functional, with spin. DFT starts from a learned potential's guess (PET-MAD or PET-OMat) where that lies near the starting structure, and from the starting structure too where the guess goes far. A few collinear magnetic orders are tried wherever a moment survives, and the relaxation keeps the starting symmetry unless such an order lowers it. All this is at 0 K, for perfectly ordered crystals, without zero-point energy, spin–orbit coupling, a Hubbard U or long-range dispersion forces. VASP gives the energies, forces and stresses, and our own optimiser moves the atoms and the cell, with the stress corrected for the finite cutoff."}, "caution": "Some of these results are doubtful; see the notes after them.", "values": {"volume_Å3_per_atom": 25.83, "density_g_per_cm3": 8.1, "formation_energy_eV_per_atom": -2.115, "band_gap_eV": 0.0, "magnetic_order": "none"}, "structure": {"cell": {"a": 5.912}, "sites": [["Yb", "4a", 0, 0, 0], ["Se", "4b", 0.5, 0.5, 0.5]], "relaxed_in": "LAK", "starting_structure": "a measured one from the Crystallography Open Database", "before_relaxation": {"space_group": "Fm-3m", "cell": {"a": 5.867}, "sites": [["Yb", "4a", 0, 0, 0], ["Se", "4b", 0.5, 0.5, 0.5]]}}, "measured": ["Measured at an unlisted temperature: a = 5.867 Å (Wyckoff, Crystal Structures, volume 1, 1963; COD 9008774). The relaxed volume is 2.3% larger."], "notes_on_the_results": {"notes": ["Relaxed YbSe: space group Fm-3m, 2 atoms in the primitive cell, 25.83 Å³ per atom, 8.10 g/cm³", "Neighbours: Yb has 6 Se at 2.96 Å [YbSe₆ octahedron]. Se has 6 Yb at 2.96 Å.", "Formation energy: −2.115 eV per atom, from fcc Yb (space group Fm-3m) and trigonal Se (space group P3_121).", "Magnetism: no moments. No lower state came from starting with parallel spins.", "Band gap (LAK): none, as the valence and conduction bands overlap, by at least 0.11 eV. The density of states at the Fermi level, averaged over about 0.1 eV, is 0.40 per eV per atom. But LAK puts ytterbium's filled 4f states too high, which often closes a gap. The electrons here nearly fill whole bands, so the real crystal may well be a semiconductor."], "on_the_method": {"caveats": ["The density of states at the Fermi level, averaged over about 0.1 eV, is 0.40 per eV per atom. But LAK puts ytterbium's filled 4f states too high, which often closes a gap."]}}, "run_times": {"this_calculation": ["VASP, LAK single point, 3 runs (2 atoms, light settings): from 37 s (5×5×5 k-mesh, spin-polarised) to 60 s (9×9×9 k-mesh, spin-polarised) on 4 vCPUs (AMD EPYC), summing to 2.3 min.", "The learned potential PET-OMat, finite-difference Hessian to precondition DFT's relaxation, 2 runs (2 atoms): 7 s each on 4 vCPUs (AMD EPYC).", "VASP, LAK relaxation, 2 runs (2 atoms): 5.0 min (13×13×13 k-mesh, 3 steps) and 5.1 min (1,024 k-points, 4 steps) on 4 vCPUs (AMD EPYC).", "VASP, LAK single point with band energies (2 atoms, 1,024 k-points, bands at 83 k-points): 1.9 min on 4 vCPUs (AMD EPYC).", "Together these used 58 vCPU-minutes."]}}